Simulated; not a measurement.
{"formula": "CaLa2YRh", "space_group": "P4/mmm", "property": "optical response and colour of a metal", "method": {"name": "r²SCAN", "program": "dft", "known_error": "In our tests on 21 metals, its reflectance near 633 nm missed the measured one by 4 percentage points in the median, but by 19 to 28 in copper, TiN and AuAl₂, and in an earlier test by 38 in VN."}, "notes": ["The spectrum is that of independent particles, without local fields or spin–orbit coupling. The free electrons' damping isn't calculated, but taken as 0.1 eV. The transitions between bands are smeared by 0.1 eV, and their lifetimes, which would smooth peaks and dips, are left out.", "A reflectance is a flat surface's at normal incidence, and the colour is that of its mirror reflection in daylight. They and ε are means over polarisations. The film is free-standing and has that mean ε, and the sunlight is AM1.5G. The sphere is far smaller than the wavelength, and a value for a range is a mean over photon energy.", "r²SCAN misplaces the f levels of La, so the transitions from or to them are unreliable.", "The lowest plasmon is taken as the first energy at which ε₁ rises through zero with an ε₂ under 2, or under 5 if that zero is sharp. The strongest peak of energy loss can lie far higher. Over 8 eV ε₁ often grazes zero, so the plasmon can be many eV wide, and another zero could have counted. Its energy hasn't been tested against measurement."], "values": {"unscreened_plasma_energy_of_free_electrons_eV": 2.96, "polarisation_of_plasmon_and_onset": "none, as they are those of the mean ε", "lowest_plasmon_eV": 10.24, "interband_onset_eV": null, "reflectance_percent": {"450 nm": 46, "550 nm": 54, "633 nm": 55, "650 nm": 56}, "permittivity_at_633_nm": {"ε1": -3.9, "ε2": 15}, "interband_ε2": {"0.5 eV": 62, "0.75 eV": 43, "1 eV": 27, "1.25 eV": 22, "1.5 eV": 17, "2 eV": 15, "3 eV": 8.3, "5 eV": 3.4}, "plasmonic_quality_−ε1/ε2_at_633_nm": 0.26, "colour_CIELAB": {"L*": 78, "a*": 0, "b*": 7, "C*": 7}, "sunlight_absorbed_by_an_opaque_piece_percent": 43, "daylight_through_a_10_nm_film_percent": 34, "width_of_hyperbolic_range_eV": 0.0, "absorption_of_a_small_sphere_in_water_um2_per_um3": {"400 to 700 nm": 25, "700 to 1350 nm": 7.2}, "mean_interband_ε2_from_800_to_2500_nm": 32}, "structure": {"cell": {"a": 5.621, "c": 5.67}, "sites": [["Ca", "1a", 0, 0, 0], ["La", "2e", 0, 0.5, 0.5], ["Y", "1c", 0.5, 0.5, 0], ["Rh", "1d", 0.5, 0.5, 0.5]], "relaxed_in": "r²SCAN", "starting_structure": "a calculated one from the Alexandria database"}, "ground_state": {"method": "r²SCAN", "program": "dft", "energy_above_hull_meV_per_atom": 86, "magnetic_order": "none"}, "notes_on_the_results": {"notes": ["The free electrons' plasma energy is 2.96 eV (3.0 across c and 2.9 along c). With the transitions between bands, the lowest plasmon lies at 10.24 eV, where the mean ε₁ rises through zero and ε₂, with the free electrons' part, is 0.43.", "Up to 8 eV, the mean ε₂ of the transitions between bands has a local peak of 4.2 at 5.6 eV. It is already over 1 at 0.3 eV, the lowest energy that is looked at, so no onset is given. A clear window, in which it stays under 1 just above the plasmon, is looked for only where the plasmon lies under 5 eV.", "At 633 nm, depending on the polarisation, it reflects 56% across c and 53% along c, a contrast of 4 points by the unrounded values.", "Between 0.5 and 5 eV, a small sphere of it in water absorbs with its most prominent peak at 4.88 eV, where its cross-section for each volume is 131 μm² per μm³ and ε is −2.7 + 3.7i for the polarisation that absorbs most. The sphere's plasmon needs ε₁ near −3.5 and a small ε₂."]}, "run_times": {"this_property": ["r²SCAN single point with independent-particle optics (5 atoms, 320 k-points, 80-point k-mesh for the optics, 119 bands, k·p interpolation between the k-points): 71 s on 4 vCPUs (Intel Xeon)."]}}